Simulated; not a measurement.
{"formula": "Zr4TiN5", "space_group": "I4/m", "property": "plasma frequency and Fermi velocity", "method": {"name": "r²SCAN", "program": "The DFT code and BoltzTraP2 26.3.1", "known_error": "In our tests on 28 metals, its plasma frequencies missed the measured ones by 13% in the median and were mostly too high, most of all in the magnets Fe and FeSn, at 1.7 and 2.6 times the measured."}, "notes": ["BoltzTraP2 interpolated the bands from 5764 irreducible k-points. The sums over the Fermi surface are at 300 K, without spin–orbit coupling. The plasma frequency is Drude's, unscreened. All electrons are taken to have one mean free path λ, which isn't calculated. Correlations that make electrons heavier are left out."], "values": {"plasma_frequency_eV": 7.42, "rms_fermi_velocity_1e5_m_per_s": 8.11, "resistivity_times_mean_free_path_1e-16_ohm_m2": 7.54, "lowest_plasma_frequency_eV": 7.11, "highest_plasma_frequency_eV": 8.02, "resistivity_times_mean_free_path_along_best_axis_1e-16_ohm_m2": 6.71, "resistivity_times_mean_free_path_along_worst_axis_1e-16_ohm_m2": 8.04}, "structure": {"cell": {"a": 7.159, "c": 4.53}, "sites": [["Zr", "8h", 0.2014, 0.3979, 0], ["Ti", "2a", 0, 0, 0], ["N", "2b", 0, 0, 0.5], ["N", "8h", 0.0983, 0.705, 0]], "relaxed_in": "r²SCAN", "starting_structure": "a calculated one from the Alexandria database"}, "ground_state": {"method": "r²SCAN", "program": "dft", "energy_above_hull_meV_per_atom": 49, "magnetic_order": "none"}, "notes_on_the_results": {"notes": ["The plasma frequency is 7.11 eV in the ab plane and 8.02 along c, with a root mean square of 7.42. On their own k-mesh, these sums have 0.37 states per eV and atom at the Fermi level.", "The resistivity times λ is 8.04 × 10⁻¹⁶ Ω m² in the ab plane and 6.71 along c, with a harmonic mean of 7.54."]}, "run_times": {"this_property": ["r²SCAN single point with band energies (10 atoms, 384 k-points, bands at 94 k-points): 14 s on 4 vCPUs (AMD EPYC).", "r²SCAN single point with band energies, 16 runs (10 atoms, 384 k-points): from 8 s (bands at 320 k-points) to 17 s (bands at 823 k-points) on 16 vCPUs (AMD EPYC), summing to 3.4 min.", "BoltzTraP2, band interpolation and Boltzmann transport, 4 runs (10 atoms, 7 bands): from 14 s (94 irreducible k-points) to 36 s (1,998 irreducible k-points) on 4 vCPUs (Intel Xeon), summing to 81 s.", "BoltzTraP2, band interpolation and Boltzmann transport (10 atoms, 7 bands, 5,764 irreducible k-points): 3.0 min on 32 vCPUs (AMD EPYC).", "Together these used 2.6 vCPU-hours."]}}